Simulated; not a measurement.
{"film": "amorphous Ga–Zn oxide (Ga:Zn = 5:1)", "defect": "none", "method": "Plane-wave PAW DFT in VASP 6.6.1, with the potentials In_d, Ga_d_GW, Zn, O and H, at 450 eV, in a periodic amorphous cell of about 72 metal atoms, made self-consistent at the one k-point (¼, ¼, ¼). Each run begins with a rough one in PBEsol, which in a charged cell gives a BRMIX warning, as it starts from neutral atoms. Every run is a single point at a structure that r²SCAN relaxed in our DFT code, in a cell that a learned potential had quenched. r²SCAN and LAK are meta-GGAs, and HSE06 is a screened hybrid. A quadrupole coupling, as NMR sees it, is C_Q = eQV_zz/h, where V_zz is the largest principal value in size of the electric field gradient at the nucleus, with the atoms at rest and no spin. η is that tensor's asymmetry, from 0 to 1, and near 1 the sign of C_Q means little. Q is 2.85783 for ²H, −25.58 for ¹⁷O, 772 for ¹¹⁵In, 107 for ⁷¹Ga and 122 for ⁶⁷Zn, in mb (Pyykkö, Mol. Phys. 116, 1328, 2018), the last good to 8%. The cores are frozen, so their polarisation is left out. Semicore r²SCAN frees the s and p shells under the metals' d shells, with their _sv_GW potentials at 520 eV. In, Ga and Zn count as bonded to O within 2.65, 2.35 and 2.5 Å, and to H within 2.45, 2.2 and 2.25, and H to O within 1.3.", "film's_making": "The film is modelled by 8 cubic, periodic and stoichiometric cells of 174 atoms, with no surface and no hydrogen of their own. A learned potential cooled each from a melt, at 10 K/ps from 1,900 to 700 K, at no pressure. r²SCAN relaxed the cells to zero pressure, though a cube keeps a shear stress of about 1 GPa, and aged them: it put a vacancy (neutral, and +2) or a proton at each O, or a hydride beside each metal atom, relaxed, undid that and relaxed again, and kept any form that was over 0.04 eV lower with no O–O or metal–metal bond. A wider search can still find lower ones. A sputtered or ALD film isn't made so, and its structure may differ.", "known_errors": "Against PySCF's r²SCAN with all electrons in 11 small molecules, the gradients at In, Ga and Zn were on average 10 to 12% too small with the usual potentials, and 2 to 4% with semicore ones, which free the next s and p shells. With either they were about 4% too small at O, and 3% too large at H. In four cells of amorphous InGaZnO₄, semicore potentials raised In's by 10%, Ga's by 9% and Zn's by 4%. No value here is corrected for that. In five defects' cells with the usual potentials, a cutoff of 600 eV or four k-points moved an element's in r²SCAN by under 1% on average. No larger cell was tried, and no second code has repeated a film.", "lab_check": "Against seven measured couplings of Zn, Ga and O in crystalline oxides and hydroxides, r²SCAN's median miss was 20%, which misses our bar of 15%, LAK's 20% and HSE06's 18%. r²SCAN's were 20 to 26% too small at three Ga, 43% at the one Zn, and up to 17% too large at three O. With semicore potentials, which we tried afterwards, its median miss was 18%. We found none at In or H, or in a film.", "series": "Quadrupole couplings: perfect cells of amorphous Ga–Zn oxide (Ga:Zn = 5:1)", "cell": {"name": "cell 6", "atoms": "Ga60 Zn12 O102", "side_Å": 12.78, "film's_density_g/cm³": 5.2}, "⁷¹Ga": {"columns": "the atom (and its neighbours), its shortest and longest bonds in Å, C_Q in MHz in r²SCAN, LAK, HSE06 and semicore r²SCAN, and η in r²SCAN", "rows": ["0 (4 O) 1.83 1.84 11.9 11.9 12.2 12.5 0.65", "1 (4 O) 1.81 1.86 14.3 14.2 14.9 16.1 0.98", "2 (5 O) 1.91 2.07 -13.9 -13.9 -14.4 15.5 1.00", "3 (5 O) 1.88 1.99 14.7 14.8 15.3 16.7 0.43", "4 (4 O) 1.80 1.88 -11.7 -11.6 -12.3 -12.5 0.73", "5 (4 O) 1.85 1.89 -15.4 15.5 -16.1 -16.6 1.00", "6 (5 O) 1.85 2.07 7.6 7.7 8.0 8.0 0.90", "7 (5 O) 1.85 1.99 7.6 7.8 8.0 8.9 0.33", "8 (4 O) 1.83 1.86 11.4 11.4 11.8 12.5 0.09", "9 (4 O) 1.81 1.88 14.2 14.2 14.9 15.7 0.47", "10 (4 O) 1.81 1.88 13.4 13.3 13.9 14.3 0.13", "11 (6 O) 1.89 2.19 -19.4 -19.6 -20.0 -20.7 0.77", "12 (4 O) 1.83 1.85 14.8 -14.8 -15.5 -16.2 0.99", "13 (4 O) 1.80 1.93 -23.6 -23.8 -24.8 -26.4 0.68", "14 (4 O) 1.81 1.91 26.4 26.4 27.0 29.2 0.72", "15 (4 O) 1.82 1.94 -23.6 -23.8 -24.7 -26.5 0.66", "16 (5 O) 1.89 2.00 12.1 12.2 12.6 13.4 0.52", "17 (4 O) 1.81 1.85 -7.4 -7.3 -7.7 -8.3 0.61", "18 (4 O) 1.81 1.88 -12.3 -12.4 -12.9 -14.2 0.82", "19 (5 O) 1.86 2.13 -19.6 -20.0 -20.4 -21.2 0.39", "20 (5 O) 1.87 1.97 12.2 12.2 12.7 13.6 0.51", "21 (5 O) 1.87 2.01 -8.0 -8.0 -8.3 9.2 0.99", "22 (4 O) 1.79 1.89 -9.9 -10.0 -10.5 -10.5 0.83", "23 (4 O) 1.82 1.96 -32.9 -33.0 -34.2 -35.8 0.83", "24 (5 O) 1.88 2.06 -5.3 -5.3 -5.5 -6.2 0.79", "25 (4 O) 1.80 1.87 -15.7 -15.7 -16.3 -17.0 0.84", "26 (4 O) 1.78 1.89 -16.8 -16.9 -17.7 -19.1 0.43", "27 (4 O) 1.83 1.87 -11.8 -11.7 -12.4 -13.2 0.47", "28 (4 O) 1.82 1.92 -14.0 -14.0 -14.5 -15.2 0.69", "29 (4 O) 1.83 1.89 27.2 27.0 28.0 29.7 0.44", "30 (4 O) 1.83 1.85 -12.8 -12.7 -13.4 13.7 1.00", "31 (4 O) 1.85 1.91 -17.7 -18.0 -18.4 -19.3 0.30", "32 (4 O) 1.80 1.90 -11.6 -11.7 -12.1 -12.9 0.95", "33 (4 O) 1.82 1.90 -13.5 -13.4 -13.9 -15.1 0.65", "34 (4 O) 1.80 1.89 -15.4 -15.4 -16.1 -16.7 0.92", "35 (4 O) 1.83 1.91 -18.7 -18.8 -19.5 -20.1 0.58", "36 (5 O) 1.85 2.07 -19.2 -19.4 -20.0 -21.1 0.47", "37 (4 O) 1.82 1.92 -21.8 -21.8 -22.6 -24.3 0.08", "38 (5 O) 1.85 2.05 -14.6 -14.7 -15.0 -15.7 0.61", "39 (5 O) 1.89 2.01 12.9 12.9 13.2 14.6 0.70", "40 (4 O) 1.84 1.86 16.5 16.6 17.1 18.1 0.15", "41 (4 O) 1.86 1.91 -17.5 -17.6 -18.2 -19.2 0.94", "42 (5 O) 1.85 1.99 8.7 8.8 9.1 10.0 0.62", "43 (4 O) 1.82 1.89 -14.1 -14.1 -14.6 -15.6 0.92", "44 (4 O) 1.81 1.85 14.0 14.1 14.6 14.7 0.95", "45 (4 O) 1.79 1.89 -21.5 -21.5 -22.5 -23.6 0.77", "46 (6 O) 1.93 2.25 13.5 13.6 13.8 14.5 0.23", "47 (4 O) 1.80 1.92 -28.4 -28.5 -29.5 -30.4 0.39", "48 (4 O) 1.81 1.88 24.5 24.3 25.0 27.0 0.23", "49 (4 O) 1.80 1.91 -9.5 -9.6 -10.0 -10.5 0.31", "50 (4 O) 1.83 1.86 -12.5 -12.6 -13.0 -13.8 0.51", "51 (4 O) 1.81 1.86 -14.0 -14.0 -14.6 -15.3 0.40", "52 (4 O) 1.82 1.92 14.8 14.8 15.4 15.8 0.31", "53 (5 O) 1.87 2.23 -11.4 -11.5 -11.9 -12.0 0.42", "54 (4 O) 1.81 1.85 -14.0 -13.9 -14.5 -15.8 0.12", "55 (4 O) 1.79 1.91 14.5 14.4 15.0 15.7 0.53", "56 (4 O) 1.85 1.88 13.6 13.5 14.0 15.2 0.70", "57 (4 O) 1.84 1.89 16.2 16.2 16.7 17.8 0.47", "58 (6 O) 1.89 2.19 25.2 25.5 25.8 26.7 0.33", "59 (4 O) 1.81 1.92 -20.8 -20.9 -21.5 -22.5 0.68"], "mean_size_of_C_Q_MHz": {"all": {"r²SCAN": 15.5, "LAK": 15.6, "HSE06": 16.1, "semicore r²SCAN": 17.0}, "the 43 with 4 O": {"r²SCAN": 16.4, "LAK": 16.4, "HSE06": 17.1, "semicore r²SCAN": 18.0}, "the 14 with 5 O": {"r²SCAN": 12.0, "LAK": 12.1, "HSE06": 12.5, "semicore r²SCAN": 13.3}, "the 3 with 6 O": {"r²SCAN": 19.4, "LAK": 19.6, "HSE06": 19.9, "semicore r²SCAN": 20.6}}}, "⁶⁷Zn": {"columns": "the atom (and its neighbours), its shortest and longest bonds in Å, C_Q in MHz in r²SCAN, LAK, HSE06 and semicore r²SCAN, and η in r²SCAN", "rows": ["60 (4 O) 1.91 2.05 20.4 20.7 20.8 20.8 0.67", "61 (4 O) 1.90 2.09 18.9 19.0 19.0 19.0 0.70", "62 (4 O) 1.92 2.13 23.4 23.9 23.9 24.5 0.74", "63 (6 O) 2.05 2.42 10.7 11.0 10.9 11.0 0.74", "64 (5 O) 1.95 2.27 31.5 32.3 31.7 32.1 0.12", "65 (4 O) 1.97 2.04 15.9 16.1 16.2 16.6 0.50", "66 (5 O) 1.99 2.09 17.0 17.3 17.0 17.0 0.25", "67 (5 O) 1.96 2.48 18.9 19.4 19.1 19.9 0.81", "68 (4 O) 1.92 1.99 -15.0 -15.2 -15.7 -15.2 0.62", "69 (3 O) 1.88 2.00 36.9 37.7 37.5 39.2 0.66", "70 (4 O) 1.95 2.02 -9.8 -9.8 -10.1 -10.6 0.24", "71 (5 O) 2.01 2.38 18.5 18.9 18.9 19.7 0.60"], "mean_size_of_C_Q_MHz": {"all": {"r²SCAN": 19.7, "LAK": 20.1, "HSE06": 20.1, "semicore r²SCAN": 20.5}, "the 6 with 4 O": {"r²SCAN": 17.2, "LAK": 17.5, "HSE06": 17.6, "semicore r²SCAN": 17.8}, "the 4 with 5 O": {"r²SCAN": 21.5, "LAK": 22.0, "HSE06": 21.7, "semicore r²SCAN": 22.2}}}, "¹⁷O": {"columns": "the atom (and its neighbours), its shortest and longest bonds in Å, C_Q in MHz in r²SCAN, LAK, HSE06 and semicore r²SCAN, and η in r²SCAN", "rows": ["72 (Ga2Zn) 1.85 1.99 5.00 4.72 5.16 5.02 0.80", "73 (Ga2Zn) 1.83 2.04 5.77 5.32 5.98 5.79 0.61", "74 (Ga2Zn) 1.81 1.98 4.74 4.45 4.88 4.76 0.25", "75 (Ga2Zn) 1.79 2.09 4.87 4.55 5.03 4.89 0.75", "76 (Ga3) 1.85 1.96 3.53 3.32 3.68 3.54 0.15", "77 (Ga3) 1.88 1.89 5.66 5.36 5.78 5.68 0.17", "78 (Ga2Zn) 1.84 2.02 5.45 5.09 5.63 5.46 0.80", "79 (Ga2Zn) 1.82 2.00 5.77 5.36 5.99 5.78 0.36", "80 (Ga3) 1.84 1.92 6.69 6.34 6.85 6.71 0.25", "81 (GaZn3) 1.84 2.16 -2.67 -2.58 -2.75 -2.68 0.82", "82 (Ga2Zn) 1.81 2.03 -5.01 -4.70 -5.21 -5.03 0.90", "83 (Ga3) 1.88 1.92 6.51 6.17 6.69 6.53 0.22", "84 (Ga2Zn) 1.89 1.94 4.93 4.59 5.10 4.93 0.41", "85 (Ga3) 1.85 1.89 5.00 4.64 5.25 5.04 0.43", "86 (Ga3) 1.81 2.00 5.05 4.81 5.17 5.06 0.58", "87 (Ga3) 1.87 1.94 6.01 5.72 6.13 6.03 0.37", "88 (Ga3) 1.82 1.99 4.24 -3.99 4.39 4.25 0.99", "89 (Ga3Zn) 1.83 2.13 -2.22 -2.09 -2.36 -2.24 0.64", "90 (GaZn2) 1.78 1.97 5.02 4.71 5.13 5.02 0.58", "91 (Ga2Zn) 1.82 2.09 5.81 5.41 6.00 5.82 0.25", "92 (Ga2Zn) 1.81 1.96 5.23 4.94 5.38 5.24 0.15", "93 (Ga3) 1.82 1.98 5.21 4.87 5.39 5.23 0.60", "94 (Ga2Zn) 1.83 1.91 4.89 4.52 5.08 4.90 0.51", "95 (Ga3) 1.85 2.06 5.94 5.62 6.09 5.96 0.28", "96 (Ga3) 1.84 1.86 6.07 5.68 6.28 6.08 0.27", "97 (Ga3) 1.86 1.99 6.17 5.79 6.35 6.19 0.79", "98 (Ga3) 1.89 1.94 4.50 4.23 4.66 4.51 0.45", "99 (Ga2Zn) 1.83 2.03 3.99 3.78 4.05 4.00 0.46", "100 (Ga3) 1.85 1.91 5.72 5.35 5.93 5.75 0.28", "101 (Ga3) 1.85 1.87 4.64 4.28 4.85 4.66 0.47", "102 (Ga3) 1.86 1.90 5.72 5.31 5.96 5.74 0.39", "103 (Ga3) 1.89 1.94 6.81 6.39 7.02 6.83 0.41", "104 (Ga3) 1.83 1.89 5.78 5.36 6.01 5.80 0.40", "105 (Ga2Zn) 1.81 1.99 -4.71 -4.49 -4.87 -4.74 0.92", "106 (Ga3) 1.84 1.89 6.12 5.71 6.34 6.14 0.18", "107 (Ga3) 1.83 1.89 6.13 5.75 6.33 6.15 0.49", "108 (Ga3) 1.81 2.23 5.34 5.04 5.48 5.35 0.22", "109 (Ga3) 1.87 2.07 3.92 3.71 4.02 3.93 0.88", "110 (Ga2Zn) 1.82 1.99 6.24 5.89 6.41 6.24 0.09", "111 (Ga3) 1.82 1.90 5.08 4.68 5.31 5.11 0.44", "112 (Ga2Zn) 1.83 2.06 -3.81 -3.70 -3.87 -3.82 0.17", "113 (Ga3) 1.83 1.92 4.39 4.09 4.56 4.40 0.52", "114 (Ga2Zn2) 1.85 2.48 4.77 4.60 4.89 4.77 0.87", "115 (Ga3) 1.86 1.93 6.28 5.88 6.49 6.30 0.33", "116 (Ga3Zn) 1.87 2.42 4.75 4.61 4.84 4.76 0.74", "117 (Ga3) 1.84 1.87 5.32 4.88 5.56 5.34 0.16", "118 (Ga3) 1.84 1.97 6.35 6.01 6.49 6.36 0.17", "119 (Ga2Zn) 1.83 1.91 5.09 4.74 5.29 5.09 0.67", "120 (Ga3) 1.91 2.07 4.70 4.44 4.88 4.72 0.37", "121 (Ga3) 1.80 2.01 4.25 4.04 4.33 4.25 0.59", "122 (Ga3) 1.82 1.98 5.81 5.42 5.99 5.83 0.06", "123 (Ga2Zn) 1.80 1.93 4.91 4.56 5.09 4.91 0.27", "124 (Ga3) 1.83 1.90 6.61 6.22 6.80 6.63 0.14", "125 (Ga3) 1.83 1.99 5.80 5.52 5.92 5.82 0.50", "126 (Ga3) 1.83 1.92 5.40 5.06 5.59 5.42 0.03", "127 (Ga3) 1.85 2.06 4.52 4.28 4.64 4.53 0.21", "128 (Ga3) 1.84 1.94 5.91 5.57 6.10 5.93 0.65", "129 (GaZn2) 1.82 2.01 5.41 4.96 5.60 5.41 0.65", "130 (Ga2Zn2) 1.90 2.07 1.44 1.42 1.52 1.45 0.71", "131 (Ga2Zn2) 1.85 2.13 3.66 3.48 3.78 3.66 0.74", "132 (Ga3) 1.82 2.19 3.94 3.71 4.10 3.95 0.35", "133 (Ga2Zn) 1.83 1.99 4.96 4.70 5.09 4.97 0.50", "134 (GaZn2) 1.85 1.97 4.36 4.17 -4.48 4.36 0.99", "135 (Ga3) 1.85 1.88 5.84 5.53 6.00 5.86 0.49", "136 (Ga3) 1.84 1.95 5.57 5.21 5.77 5.59 0.38", "137 (Ga3) 1.85 2.07 5.12 4.82 5.23 5.13 0.49", "138 (Ga3Zn) 1.94 2.07 -3.21 -3.10 -3.35 -3.22 0.71", "139 (Ga3) 1.84 1.88 5.48 5.08 5.68 5.50 0.27", "140 (Ga2Zn) 1.80 2.05 5.43 -5.13 5.63 5.44 0.99", "141 (Ga2Zn) 1.81 2.08 4.64 4.31 4.83 4.66 0.39", "142 (Ga3) 1.85 1.89 6.42 5.97 6.63 6.44 0.19", "143 (Ga3) 1.83 2.05 5.82 5.44 6.03 5.83 0.61", "144 (Ga3) 1.87 1.91 6.37 5.99 6.58 6.39 0.22", "145 (Ga3) 1.83 1.95 5.39 4.97 5.63 5.42 0.41", "146 (Ga3) 1.85 1.91 6.38 5.94 6.60 6.40 0.30", "147 (GaZn3) 1.79 2.38 -3.73 -3.52 -3.88 -3.75 0.60", "148 (Ga2Zn) 1.81 2.27 -3.71 -3.44 -3.89 -3.72 0.90", "149 (GaZn2) 1.82 1.94 4.94 4.52 5.15 4.95 0.74", "150 (Ga2Zn) 1.81 1.90 5.99 5.55 6.18 6.00 0.60", "151 (Ga3) 1.84 1.86 6.12 5.74 6.33 6.15 0.35", "152 (Ga3) 1.81 1.96 4.44 4.20 4.58 4.45 0.84", "153 (Ga3) 1.81 2.09 4.01 3.80 4.09 4.02 0.54", "154 (Ga2Zn) 1.84 1.96 3.77 3.52 3.91 3.78 0.49", "155 (Ga2Zn) 1.82 2.07 -7.02 -6.75 -7.23 -7.05 0.55", "156 (Ga3) 1.90 1.98 3.37 3.19 3.51 3.38 0.55", "157 (Ga3) 1.85 1.92 5.43 5.12 5.59 5.44 0.46", "158 (Ga3) 1.85 1.89 5.34 5.05 5.48 5.36 0.36", "159 (Ga2Zn) 1.86 2.09 5.55 5.31 5.61 5.56 0.44", "160 (Ga3) 1.80 2.01 5.76 5.33 5.94 5.78 0.66", "161 (Ga3) 1.79 1.93 4.61 4.30 4.77 4.62 0.53", "162 (Ga3) 1.83 1.98 4.66 4.46 4.76 4.67 0.50", "163 (Ga2) 1.80 1.97 6.36 6.05 6.46 6.38 0.75", "164 (Ga3) 1.94 1.97 3.07 2.86 3.24 3.07 0.71", "165 (Ga3) 1.87 1.98 4.38 4.05 4.59 4.40 0.82", "166 (Ga3) 1.87 1.92 6.17 5.81 6.34 6.18 0.29", "167 (Ga3) 1.80 2.25 4.95 4.58 5.17 4.97 0.46", "168 (GaZn2) 1.81 1.96 5.33 5.02 5.48 5.34 0.30", "169 (Ga2Zn) 1.80 2.15 5.72 5.43 5.84 5.73 0.68", "170 (Ga2Zn) 1.85 2.05 5.10 4.86 5.23 5.11 0.89", "171 (Ga3) 1.83 1.92 6.09 5.69 6.30 6.11 0.40", "172 (Ga3) 1.88 1.89 5.83 5.48 6.01 5.84 0.44", "173 (Ga2Zn) 1.85 1.95 5.66 5.34 5.83 5.67 0.69"], "mean_size_of_C_Q_MHz": {"all": {"r²SCAN": 5.13, "LAK": 4.82, "HSE06": 5.3, "semicore r²SCAN": 5.15}, "the 93 with 3 metals": {"r²SCAN": 5.27, "LAK": 4.95, "HSE06": 5.44, "semicore r²SCAN": 5.29}, "the 8 with 4 metals": {"r²SCAN": 3.31, "LAK": 3.17, "HSE06": 3.42, "semicore r²SCAN": 3.32}}}, "run_times": ["r²SCAN ground state, with core levels and field gradients, in VASP (174 atoms): 408 s on 16 vCPUs (AMD EPYC).", "LAK ground state, with core levels and field gradients, in VASP (174 atoms): 816 s on 16 vCPUs (AMD EPYC).", "HSE06 ground state, with core levels and field gradients, in VASP (174 atoms): 3,808 s on 16 vCPUs (Intel Xeon).", "semicore r²SCAN ground state, with core levels and field gradients, in VASP (174 atoms): 1,694 s on 16 vCPUs (AMD EPYC)."]}